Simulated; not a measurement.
{"formula": "Pa5Zr", "space_group": "C2/m", "property": "Bader charges", "method": {"name": "r²SCAN, with Bader's analysis of the density", "program": "our DFT code", "known_error": "In our tests on over 100 crystals, our DFT code's and VASP's mean charges of an element differed by 0.01 e in the median, and by about 0.3 e at most, in perchlorates, where our DFT code's match a calculation with all the electrons."}, "notes": ["Sites are numbered by element in the order of the structure's list, and are given only where an element's atoms differ by 0.05 e or more.", "A Bader charge is not an oxidation state: in a salt it's usually smaller, and in an alloy it also counts how the atoms share the space.", "Our own script averages the atoms' charges, and gives any maximum of the density on a bond between two like atoms of a non-metal or metalloid to those atoms.", "Electrons between the atoms, as in an electride, count as an atom's unless the density has a maximum there.", "The values leave out spin–orbit coupling.", "The remaining notes are on the crystal's structure and ground state.", "Few compounds of Pa have been made, so a missing competing phase is likelier than usual.", "DFT can miss strong correlation in the 5f bands of protactinium, so the real states at the Fermi level may be quite different."], "values": {"mean_charges_e": {"Pa": -0.1, "Zr": 0.49}, "charges_of_unlike_sites_e": {"Pa1": -0.03, "Pa2": -0.15, "Pa3": -0.08}, "mean_basin_volumes_Å3": {"Pa": 25.2, "Zr": 19.2}}, "structure": {"cell": {"a": 12.192, "b": 3.182, "c": 7.889, "beta": 108.41}, "sites": [["Pa", "2a", 0, 0, 0], ["Pa", "4i", 0.3278, 0, 0.6673], ["Pa", "4i", 0.3307, 0, 0.1621], ["Zr", "2c", 0, 0, 0.5]], "relaxed_in": "r²SCAN", "starting_structure": "a calculated one from the Alexandria database"}, "ground_state": {"method": "r²SCAN", "program": "our DFT code", "energy_above_hull_meV_per_atom": 14, "magnetic_order": "none"}, "run_times": {"this_property": ["Our DFT code, r²SCAN single point with Bader charges (6 atoms, 768 k-points): 32 s on 16 vCPUs (Intel Xeon)."]}}